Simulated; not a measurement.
{"formula": "V5MoMn4", "space_group": "P4/mmm", "property": "altermagnetism and spin splitting", "method": {"name": "r²SCAN", "program": "dft", "known_error": "Its classing of a given order agreed with a second analysis for all 137 antiferromagnets in our tests, so it is as sure as the calculated order and structure."}, "notes": ["The remaining notes are on the crystal's structure and ground state.", "r²SCAN can give a metal moments that are too large, or that the real one lacks, and can choose the wrong order.", "r²SCAN's large moments on V made several metals' volumes over 5% too large in our tests."], "structure": {"cell": {"a": 3.004, "c": 14.924}, "sites": [["V", "1a", 0, 0, 0], ["V", "2g", 0, 0, 0.199], ["V", "2g", 0, 0, 0.398], ["Mo", "1d", 0.5, 0.5, 0.5], ["Mn", "2h", 0.5, 0.5, 0.0989], ["Mn", "2h", 0.5, 0.5, 0.2956]], "relaxed_in": "r²SCAN", "starting_structure": "a calculated one from the Alexandria database"}, "values": {"is_altermagnet": false, "largest_spin_moment_within_a_sphere_μB": 2.71}, "ground_state": {"method": "r²SCAN", "program": "dft", "energy_above_hull_meV_per_atom": 16, "magnetic_order": "antiferromagnetic"}, "notes_on_the_results": {"notes": ["In the calculated order, spins are opposed in all of the Mn2–V2 pairs at 2.57 Å and in all of the Mn1–V1 pairs at 2.59 Å. An element's sites are numbered as they come in the structure. The real crystal's pattern can be another.", "It isn't an altermagnet, since a translation takes one spin's atoms to the other's, which makes the two spins' bands the same at every k-point. None of the orders that were searched is one."]}}